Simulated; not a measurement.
{"material": "Au(001) on Mo₂N(100) (anti-anatase structure)", "family": "metal films on conducting carbides and nitrides", "design": {"metal": "Au(001)", "substrate": "Mo2N(100)"}, "interface": "Au(001) on Mo₂N(100) (anti-anatase structure)", "metal_structure": "fcc", "model": "A clean film on a clean face, at 0 K. It is strained to a common cell with at least six of its atoms to a layer, and never to a smaller one or a multiple of that, even where the two lattices match, so it usually meets the face at many different sites. The work of adhesion is the work to part them, or twice the metal's surface energy if that is less. The contact angle follows from it by the Young–Dupré equation.", "method": "r²SCAN+rVV10 with PAW at 450 eV, in the DFT code. The learned potential PET-MAD searched for the face's reconstruction and the film's placing, and DFT relaxed the lowest that it found, with the ceramic's lower half held and the film's outer layers rigid. There is no dipole correction. Each material's crystal and surface energy, and an insulator's band edges, were calculated once beforehand, and aren't among this design's timed runs.", "check_against_measurements": {"summary": "The work of adhesion was compared with published wetting, mostly read at second hand (Samsonov 1980, Xiao 1996, Nicholas 1998, Frage 2002, and others). Nearly all is of liquid drops, whose works were divided by 0.78, the median ratio of the liquids' measured tensions to the calculated surface energies. Only six pairs on these crystals were scored, too few for a verdict. Changes between Ag, Cu, Co and Ni on TiN were 0.89 J/m² off, against 1.68 for predicting none. The one change of substrate was 2.7 J/m² off, against a single doubtful angle for Co on ZrN, so the least change is supported only for a change of metal. On TiN and TiC, Ag, Cu, Co and Sn came out 0.5 to 1.2 J/m² too high. Pairs that reacted in the laboratory or were disputed were left out, though some are allowed here, such as Co on TiC. The angle was not scored, and the height is unchecked. Those six are all on the rock salt structure. Two that were found later, Cu on Mo₂C and Ag on Ti₂SnC, were missed by 0.1 and 0.2 J/m². The second was calculated to wet fully, so its value is just twice silver's surface energy. The other structures are unchecked, as are films of Sb, Bi and compounds.", "properties": {"work of adhesion": {"bar": "missed, with an error in a change of 1.30 J/m² where at most 0.45 was allowed, on 4 independent changes where 8 were needed", "least_change_taken_as_resolved": "1.5 J/m²"}}}, "caution": "Some of these results are doubtful; see the notes after them.", "work_of_adhesion_J_per_m2": 2.79, "work_to_part_J_per_m2": 2.85, "work_to_part_before_sides_relax_J_per_m2": 3.49, "work_to_part_by_PET_MAD_J_per_m2": 2.06, "given_back_as_sides_relax_J_per_m2": {"film": 0.39, "ceramic": 0.25}, "contact_angle_degrees": 0, "metal_surface_energy_J_per_m2": 1.39, "ceramic_surface_energy_mean_of_both_faces_J_per_m2": 2.39, "first_layer_above_highest_ceramic_atom_angstrom": 2.26, "first_layer_to_nearest_ceramic_atom": {"Au–Mo": {"least_angstrom": 2.75, "mean_angstrom": 2.88, "film_atoms": 12, "film_atoms_near_the_least": 11, "near_means_within_angstrom": 0.35}, "Au–N": {"least_angstrom": 2.63, "mean_angstrom": 3.04, "film_atoms": 12, "film_atoms_near_the_least": 6, "near_means_within_angstrom": 0.35}}, "in_the_top_angstrom_of_a_cell_of_the_bare_face": "2 N and 4 Mo", "area_angstrom2": 100.7, "film_principal_strains": [0.0316, -0.0322], "angle_as_laid_between_film_shortest_in_plane_bond_and_face_shortest_repeat_degrees": 28.0, "k_mesh": [3, 2, 1], "crystals": ["Mo₂N is indexed in I41/amd, with a = 4.248 Å, c = 7.903 Å, as DFT relaxed it. It started from the Crystallography Open Database's entry 1541975, which PET-MAD relaxed first."], "structure_relaxed_by_PET_MAD": {"cell_angstrom": [[4.248, 7.903, 0.0], [-8.495, 7.903, 0.0], [0.0, 0.0, 26.306]], "elements": ["Mo", "Mo", "Mo", "Mo", "Mo", "Mo", "Mo", "Mo", "Mo", "Mo", "Mo", "Mo", "N", "N", "N", "N", "N", "N", "Mo", "Mo", "Mo", "Mo", "Mo", "Mo", "Mo", "Mo", "Mo", "Mo", "Mo", "Mo", "N", "N", "N", "N", "N", "N", "Mo", "Mo", "Mo", "Mo", "Mo", "Mo", "Mo", "Mo", "Mo", "Mo", "Mo", "Mo", "N", "N", "N", "N", "N", "N", "Mo", "Mo", "Mo", "Mo", "Mo", "Mo", "Mo", "Mo", "Mo", "Mo", "Mo", "Mo", "N", "N", "N", "N", "N", "N", "Au", "Au", "Au", "Au", "Au", "Au", "Au", "Au", "Au", "Au", "Au", "Au", "Au", "Au", "Au", "Au", "Au", "Au", "Au", "Au", "Au", "Au", "Au", "Au", "Au", "Au", "Au", "Au", "Au", "Au", "Au", "Au", "Au", "Au", "Au", "Au", "Au", "Au", "Au", "Au", "Au", "Au", "Au", "Au", "Au", "Au", "Au", "Au"], "positions_angstrom": [[-6.37, 7.918, 5.732], [2.125, 7.918, 5.732], [-2.122, 7.918, 5.732], [-2.123, 12.043, 5.71], [2.125, 4.14, 5.71], [-2.123, 4.14, 5.71], [-4.248, 9.873, 5.732], [0.0, 1.969, 5.732], [0.0, 9.873, 5.732], [-4.247, 13.65, 5.711], [0.001, 5.746, 5.711], [-4.247, 5.746, 5.711], [-2.124, 10.008, 5.5], [-6.372, 10.008, 5.5], [-2.124, 2.104, 5.5], [-4.247, 7.781, 5.5], [-4.247, 15.684, 5.5], [0.001, 7.781, 5.5], [-4.248, 11.745, 7.729], [-0.0, 3.841, 7.729], [-0.0, 11.745, 7.729], [-4.248, 8.014, 7.729], [-0.0, 0.11, 7.729], [-0.0, 8.014, 7.729], [-6.372, 6.038, 7.729], [2.124, 6.038, 7.729], [-2.124, 6.038, 7.729], [-2.124, 9.769, 7.729], [-6.372, 9.769, 7.729], [2.124, 9.769, 7.729], [-4.248, 13.831, 7.729], [-0.0, 5.928, 7.729], [-4.248, 5.928, 7.729], [-2.124, 11.855, 7.729], [2.124, 3.952, 7.729], [-2.124, 3.952, 7.729], [-6.38, 7.726, 9.901], [2.131, 7.717, 9.93], [-2.115, 7.718, 9.913], [-2.111, 11.934, 9.909], [2.123, 4.036, 9.932], [-2.138, 4.038, 9.947], [-4.243, 10.083, 9.888], [-0.007, 2.161, 9.942], [0.006, 10.06, 9.913], [-4.244, 13.751, 9.92], [0.025, 5.833, 9.958], [-4.26, 5.862, 9.918], [-2.125, 9.822, 9.883], [-6.376, 9.827, 9.88], [-2.13, 1.919, 9.893], [-4.248, 7.978, 9.866], [-0.001, 0.059, 9.902], [0.005, 7.954, 9.902], [-4.26, 11.904, 11.94], [-0.009, 3.8, 11.959], [-4.281, 3.932, 11.916], [-4.201, 8.039, 11.943], [0.006, 0.214, 12.036], [-0.075, 7.998, 11.996], [-2.123, 13.807, 11.914], [2.143, 5.981, 11.941], [-2.115, 6.052, 11.934], [-2.127, 9.678, 11.98], [-6.345, 9.746, 11.965], [2.153, 9.802, 11.991], [-4.227, 13.969, 11.972], [0.013, 5.903, 12.019], [-4.241, 5.986, 12.005], [-2.151, 11.735, 11.971], [-6.387, 11.814, 12.008], [-2.154, 3.967, 12.006], [-0.121, 9.98, 14.005], [-0.01, 12.804, 14.671], [-1.828, 15.71, 13.992], [-4.316, 14.849, 14.784], [-6.647, 15.868, 13.993], [2.041, 15.712, 14.111], [0.016, 17.874, 13.991], [-3.925, 17.783, 14.115], [-6.048, 19.402, 14.627], [-2.825, 12.475, 14.447], [-1.68, 20.32, 14.632], [-4.297, 21.679, 14.645], [-0.52, 8.017, 16.485], [0.856, 10.514, 16.66], [-1.536, 11.907, 16.782], [-4.126, 13.048, 16.815], [-6.605, 14.478, 16.637], [2.203, 13.36, 16.67], [-0.052, 14.991, 16.319], [-2.642, 15.858, 16.716], [-5.217, 17.073, 16.556], [1.365, 17.375, 16.444], [-1.269, 18.331, 16.566], [-3.79, 19.64, 16.567], [-1.08, 9.882, 18.755], [0.336, 12.516, 18.755], [-2.142, 13.833, 18.755], [-4.62, 15.151, 18.755], [-7.098, 16.468, 18.755], [1.752, 15.151, 18.755], [-0.726, 16.468, 18.755], [-3.204, 17.785, 18.755], [-5.682, 19.102, 18.755], [-3.558, 11.199, 18.755], [-1.788, 20.42, 18.755], [-4.266, 21.737, 18.755], [-0.549, 7.906, 20.806], [0.867, 10.54, 20.806], [-1.611, 11.858, 20.806], [-4.089, 13.175, 20.806], [-6.567, 14.492, 20.806], [2.282, 13.175, 20.806], [-0.195, 14.492, 20.806], [-2.673, 15.809, 20.806], [-5.151, 17.126, 20.806], [1.221, 17.126, 20.806], [-1.257, 18.444, 20.806], [-3.735, 19.761, 20.806]]}, "structure_relaxed_by_DFT": {"cell_angstrom": [[4.248, 7.903, 0.0], [-8.495, 7.903, 0.0], [0.0, 0.0, 26.306]], "elements": ["Mo", "Mo", "Mo", "Mo", "Mo", "Mo", "Mo", "Mo", "Mo", "Mo", "Mo", "Mo", "N", "N", "N", "N", "N", "N", "Mo", "Mo", "Mo", "Mo", "Mo", "Mo", "Mo", "Mo", "Mo", "Mo", "Mo", "Mo", "N", "N", "N", "N", "N", "N", "Mo", "Mo", "Mo", "Mo", "Mo", "Mo", "Mo", "Mo", "Mo", "Mo", "Mo", "Mo", "N", "N", "N", "N", "N", "N", "Mo", "Mo", "Mo", "Mo", "Mo", "Mo", "Mo", "Mo", "Mo", "Mo", "Mo", "Mo", "N", "N", "N", "N", "N", "N", "Au", "Au", "Au", "Au", "Au", "Au", "Au", "Au", "Au", "Au", "Au", "Au", "Au", "Au", "Au", "Au", "Au", "Au", "Au", "Au", "Au", "Au", "Au", "Au", "Au", "Au", "Au", "Au", "Au", "Au", "Au", "Au", "Au", "Au", "Au", "Au", "Au", "Au", "Au", "Au", "Au", "Au", "Au", "Au", "Au", "Au", "Au", "Au"], "positions_angstrom": [[-6.37, 7.918, 5.732], [2.125, 7.918, 5.732], [-2.122, 7.918, 5.732], [-2.123, 12.043, 5.71], [2.125, 4.14, 5.71], [-2.123, 4.14, 5.71], [-4.248, 9.873, 5.732], [0.0, 1.969, 5.732], [0.0, 9.873, 5.732], [-4.247, 13.65, 5.711], [0.001, 5.746, 5.711], [-4.247, 5.746, 5.711], [-2.124, 10.008, 5.5], [-6.372, 10.008, 5.5], [-2.124, 2.104, 5.5], [-4.247, 7.781, 5.5], [-4.247, 15.684, 5.5], [0.001, 7.781, 5.5], [-4.248, 11.745, 7.729], [0.0, 3.841, 7.729], [0.0, 11.745, 7.729], [-4.248, 8.014, 7.729], [0.0, 0.11, 7.729], [0.0, 8.014, 7.729], [-6.372, 6.038, 7.729], [2.124, 6.038, 7.729], [-2.124, 6.038, 7.729], [-2.124, 9.769, 7.729], [-6.372, 9.769, 7.729], [2.124, 9.769, 7.729], [-4.248, 13.831, 7.729], [0.0, 5.928, 7.729], [-4.248, 5.928, 7.729], [-2.124, 11.855, 7.729], [2.124, 3.952, 7.729], [-2.124, 3.952, 7.729], [-6.384, 7.744, 9.873], [2.129, 7.743, 9.904], [-2.118, 7.706, 9.892], [-2.113, 11.925, 9.906], [2.117, 4.047, 9.918], [-2.122, 4.046, 9.912], [-4.245, 10.076, 9.876], [-0.006, 2.149, 9.925], [0.011, 10.04, 9.877], [-4.256, 13.749, 9.912], [0.006, 5.832, 9.926], [-4.254, 5.86, 9.912], [-2.121, 9.823, 9.889], [-6.364, 9.856, 9.894], [-2.122, 1.95, 9.915], [-4.244, 7.957, 9.884], [-0.002, 0.04, 9.915], [-0.002, 7.93, 9.908], [-4.235, 11.925, 11.956], [-0.004, 3.884, 11.99], [-4.248, 3.96, 11.923], [-4.211, 8.049, 11.934], [0.006, 0.248, 12.041], [-0.068, 8.021, 11.967], [-2.138, 13.821, 11.929], [2.135, 5.947, 11.97], [-2.137, 5.941, 11.963], [-2.134, 9.702, 11.945], [-6.322, 9.746, 11.946], [2.136, 9.737, 12.002], [-4.243, 13.998, 11.942], [0.001, 5.953, 11.977], [-4.265, 6.012, 11.989], [-2.11, 11.75, 11.95], [-6.358, 11.792, 11.976], [-2.142, 3.883, 11.963], [-0.139, 9.967, 13.977], [0.041, 12.745, 14.614], [-1.8, 15.714, 13.987], [-4.331, 14.859, 14.687], [-6.723, 15.824, 14.038], [2.049, 15.709, 14.051], [0.025, 17.904, 13.962], [-3.756, 17.847, 14.154], [-6.015, 19.28, 14.588], [-2.798, 12.521, 14.382], [-1.726, 20.37, 14.589], [-4.376, 21.582, 14.603], [-0.559, 7.963, 16.392], [0.82, 10.457, 16.578], [-1.569, 11.846, 16.677], [-4.141, 13.048, 16.714], [-6.644, 14.459, 16.57], [2.156, 13.291, 16.594], [-0.069, 14.951, 16.188], [-2.667, 15.826, 16.638], [-5.24, 17.034, 16.453], [1.333, 17.321, 16.38], [-1.292, 18.309, 16.44], [-3.791, 19.61, 16.532], [-1.114, 9.849, 18.611], [0.302, 12.483, 18.611], [-2.176, 13.801, 18.611], [-4.654, 15.118, 18.611], [-7.132, 16.435, 18.611], [1.718, 15.118, 18.611], [-0.76, 16.435, 18.611], [-3.238, 17.752, 18.611], [-5.716, 19.07, 18.611], [-3.592, 11.166, 18.611], [-1.822, 20.387, 18.611], [-4.3, 21.704, 18.611], [-0.583, 7.873, 20.661], [0.833, 10.508, 20.661], [-1.645, 11.825, 20.661], [-4.123, 13.142, 20.661], [-6.601, 14.459, 20.661], [2.249, 13.142, 20.661], [-0.229, 14.459, 20.661], [-2.707, 15.776, 20.661], [-5.185, 17.094, 20.661], [1.187, 17.094, 20.661], [-1.291, 18.411, 20.661], [-3.769, 19.728, 20.661]]}, "work_of_adhesion_is_capped": "The calculated work to part is larger than the metal's own work of cohesion, so the work of adhesion is the latter. The work to part is the interface's, and a margin of under about 0.1 J/m² doesn't settle which would break first.", "notes_on_the_results": {"warnings": ["The first layer's atoms have moved sideways against one another by 0.9 Å in rms, so that layer has turned or rearranged under the rest of the film, and the results are for that structure. In PET-MAD this placing takes 2.06 J/m² to part, against a median of 2.05 for all 16."]}, "run_times": ["search of a film's placings with PET-MAD (120 atoms): 165 s on 16 vCPUs (AMD EPYC).", "r²SCAN+rVV10 relaxation of a slab, 6 runs (48 to 120 atoms): 68 to 921 s each on 16 vCPUs (AMD EPYC, Intel Xeon)."]}